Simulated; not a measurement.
{"material": "amorphous SiO₂/largely crystalline HfO₂ with an oxide layer of 75% Ge and 25% Pm", "family": "dipole layers between amorphous silica and largely crystalline hafnia", "design": {"dopant": "Ge", "codopant": "Pm", "share": 25}, "added_cations_1e14_per_cm2": {"Ge": 5.44, "Pm": 1.81}, "method": "Learned potentials made this structure. NEP89 quenched the two films, and PET-MAD relaxed them, and then, with every mass set to 25 u, melted the middle of the stack at 5000 K, held it at 3200 K for 4.5 ps, cooled it to 1400 K in 9 ps and then to 100 K, and relaxed it. r²SCAN in our DFT code at 500 eV (PAW, Γ point, dipole correction) then relaxed it for up to 12 steps, towards 0.12 eV/Å. Atoms tagged 0 stayed where the potentials put them, and those tagged 2 moved as one body. The undoped stacks' and crystalline oxides' values were calculated beforehand in our DFT code, with the same PAW files. A threshold shift is the vacuum step of a blank, which is the same stack with a layer of HfO₂, less this stack's. The learned potential is poor for open 4f shells, so it melted La in place of Pm, and only the DFT relaxation tells the two apart. There Pm is trivalent, with its 4f electrons held in the core, so their levels are left out of the gap.", "check_against_measurements": "This method missed its check: for six elements, differences between mean shifts were 0.32 V off, where 0.25 was allowed and predicting no change gives 0.44. That supports a large change's direction, and not its size. The other quantities are unchecked. No measured shift was compared for Ge. No measured shift was compared for Pm.", "limits": "There is no silicon channel, gate metal or fixed charge, and the layer was put at the interface by hand. The potentials have no explicit long-range electrostatics. PET-MAD's energies favour large dipoles more than r²SCAN's do, so it probably exaggerates differences between layers. The slab's free faces can set its gap. The melt's height is fixed by an assumed volume for each oxide, which the added thickness mostly repeats.", "note": "This is one small glass. Its step scatters from glass to glass by 0.6 to 1.2 V, depending on the layer, so only the mean of many is a prediction. A state's shares are as our DFT code divides it among the atoms, and another division would give other shares.", "caution": "Some of these results are doubtful; see the notes after them.", "zero_of_the_shifts": "The blank only adds HfO₂ to HfO₂, which should shift nothing, yet its vacuum step lies 0.26 ± 0.05 V from that of the stack with no layer, for an unknown cause. So the zero of these shifts is unsure by about that much, and those from the blank were mostly more negative than the measured ones. This layer's mean shift is negative from the blank and positive from the stack with no layer, so the calculation doesn't show which way it moves a threshold.", "threshold_shift_of_all_cells_V": {"mean": -0.128, "standard_error": 0.075, "cells": 126, "mean_from_the_stack_with_no_layer": 0.147}, "r2SCAN": {"vacuum_step_hafnia_less_silica_eV": -1.017, "slab_gap_eV": 4.108, "highest_filled_state_shares": {"Si": 0.04, "O": 0.95, "Hf": 0.0, "Ge": 0.0, "Pm": 0.01}, "lowest_empty_state_shares": {"Si": 0.02, "O": 0.58, "Hf": 0.11, "Ge": 0.2, "Pm": 0.08}, "threshold_shift_V": -0.51, "largest_force_left_eV_per_angstrom": 0.118, "dopants": {"Ge": {"effective_coordination_number": 3.96, "oxygen_bond_angstrom": 1.76, "share_of_its_oxygens_on_Si": 0.16, "share_of_its_oxygens_on_Hf": 0.53}, "Pm": {"effective_coordination_number": 4.05, "oxygen_bond_angstrom": 2.303, "share_of_its_oxygens_on_Si": 0.57, "share_of_its_oxygens_on_Hf": 0.14}}, "Si_O_Si_bridges": 42, "oxygens_on_one_Si": 12, "O_O_bonds": 0}, "structure_from_the_learned_potentials": {"cell_angstrom": [10.5, 10.5, 29.0], "elements": "Si O O O O O O O O O Si O Si O O Si Si Si O O O O Si O O O O O Si O O Si O O O Si Si O O O O O O O O Si O Si O O Si Si Si O Si Si Si Si O O Si O O Si O O O Si O O Si O O O Hf Hf Hf O O Hf Hf O O O O Hf O O O Hf O O Hf O O O Hf O O Hf Hf Hf O Hf O O O O Hf O Hf O O O Hf Hf O O O O Hf O Hf O Hf O O O O Hf O O O O O O O Hf O O O O Hf Hf O O Ge O O O O O O O Ge O Pm O Ge Ge Ge Pm Ge O O O O", "tags": "10111111100010110000100100100100111111000100100010111111100011001100011121121111111122221112121212122121122122222111212221212212122211211121122211111111111111111111111", "positions_angstrom": [[6.322, 3.742, 11.384], [1.604, 3.578, 8.501], [8.884, 1.453, 9.827], [2.06, 3.001, 10.888], [5.879, 4.344, 12.77], [8.246, 9.538, 9.485], [7.322, 0.83, 11.943], [6.075, 4.761, 10.122], [5.258, 10.171, 10.694], [5.848, 6.997, 8.864], [1.526, 3.075, 6.968], [8.261, 9.441, 5.237], [8.527, 1.845, 11.39], [1.726, 1.472, 6.903], [1.59, 7.08, 12.679], [2.878, 7.532, 13.625], [8.939, 3.014, 5.883], [4.393, 4.19, 6.91], [9.164, 0.213, 7.36], [5.529, 4.785, 5.851], [3.427, 1.186, 9.729], [5.599, 0.946, 6.065], [9.341, 0.075, 5.742], [9.982, 8.296, 14.033], [7.541, 5.536, 7.421], [2.897, 3.779, 6.304], [5.798, 0.235, 18.436], [0.413, 10.182, 5.48], [8.28, 0.438, 8.68], [1.336, 4.449, 13.024], [4.138, 5.215, 8.143], [7.196, 8.347, 5.869], [1.002, 5.375, 10.56], [9.762, 5.817, 12.564], [0.178, 8.491, 9.87], [3.275, 0.073, 13.281], [1.338, 9.492, 9.352], [5.403, 2.374, 11.157], [1.435, 9.415, 7.72], [3.192, 10.084, 5.832], [8.231, 4.339, 5.18], [9.694, 1.972, 12.499], [5.116, 2.912, 7.606], [6.744, 0.899, 8.395], [8.53, 6.922, 9.499], [7.1, 5.345, 5.861], [7.702, 2.66, 6.907], [7.386, 6.855, 8.365], [0.996, 0.496, 9.934], [7.171, 6.848, 5.181], [2.088, 4.326, 9.931], [4.919, 5.646, 9.464], [2.139, 1.398, 10.678], [7.879, 3.341, 11.293], [4.073, 10.205, 9.592], [9.073, 8.326, 10.123], [5.716, 0.867, 11.72], [1.708, 10.411, 6.464], [7.702, 8.119, 7.398], [9.097, 1.572, 5.091], [5.332, 9.366, 19.184], [8.927, 9.406, 20.2], [4.488, 10.1, 8.061], [6.295, 1.896, 7.204], [2.856, 9.134, 9.886], [2.356, 0.82, 12.168], [5.653, 8.899, 5.887], [4.717, 10.113, 6.452], [10.487, 3.394, 6.394], [3.523, 5.167, 10.362], [0.858, 5.722, 12.164], [6.173, 6.261, 16.496], [4.744, 5.922, 23.909], [3.741, 5.967, 19.898], [7.728, 4.048, 19.687], [6.183, 9.426, 22.382], [1.436, 0.533, 16.332], [6.566, 2.42, 20.276], [2.548, 0.468, 14.683], [7.651, 0.712, 19.775], [2.501, 7.629, 19.695], [1.262, 9.405, 20.21], [9.155, 4.284, 18.125], [6.435, 5.821, 19.981], [2.303, 5.924, 23.857], [0.933, 2.425, 22.377], [9.995, 9.424, 23.908], [5.068, 0.675, 22.091], [0.048, 2.088, 16.275], [6.787, 10.351, 16.624], [4.797, 0.692, 13.085], [10.317, 7.675, 22.094], [7.769, 7.634, 19.838], [5.069, 7.673, 22.095], [8.958, 2.26, 19.566], [10.319, 4.175, 22.093], [10.253, 9.327, 18.691], [2.303, 2.425, 23.85], [8.343, 10.467, 17.99], [8.849, 4.173, 23.486], [6.186, 2.424, 22.387], [10.49, 2.686, 18.282], [9.995, 5.924, 23.908], [10.302, 5.94, 18.694], [0.986, 7.619, 18.372], [5.068, 4.173, 22.094], [2.344, 0.672, 21.895], [7.484, 6.768, 13.856], [0.934, 5.925, 22.382], [2.303, 9.428, 23.855], [3.596, 4.172, 23.483], [7.554, 2.427, 23.864], [7.596, 4.17, 21.902], [4.88, 3.324, 15.712], [2.66, 4.159, 19.778], [5.187, 5.95, 18.286], [7.596, 0.68, 21.902], [1.139, 2.474, 20.153], [7.595, 7.674, 21.901], [4.744, 9.423, 23.906], [3.597, 0.672, 23.48], [1.181, 4.331, 18.301], [6.183, 5.923, 22.384], [1.183, 5.949, 20.263], [3.598, 7.673, 23.484], [7.553, 9.428, 23.855], [6.438, 9.457, 20.381], [2.346, 4.176, 21.896], [2.587, 9.754, 17.382], [8.848, 7.674, 23.485], [9.997, 2.423, 23.906], [10.317, 0.674, 22.09], [3.782, 4.428, 17.933], [3.624, 2.393, 19.917], [4.744, 2.422, 23.909], [8.918, 5.872, 20.132], [9.018, 7.635, 18.292], [2.447, 0.854, 19.686], [7.554, 5.925, 23.857], [7.073, 1.732, 16.106], [6.464, 4.048, 17.986], [2.346, 7.674, 21.9], [0.933, 9.424, 22.381], [8.849, 0.674, 23.485], [3.895, 6.316, 13.582], [2.27, 3.703, 15.326], [3.551, 8.567, 16.508], [2.559, 7.894, 15.216], [3.348, 8.984, 13.031], [7.834, 9.005, 15.665], [2.645, 1.897, 17.43], [7.727, 4.282, 15.356], [5.051, 9.373, 16.141], [6.008, 7.981, 18.605], [8.941, 7.301, 13.037], [3.824, 9.403, 19.73], [10.204, 3.34, 14.225], [0.006, 9.448, 16.504], [7.543, 6.072, 15.471], [6.546, 3.362, 16.346], [9.427, 8.348, 15.684], [3.737, 4.106, 13.408], [3.309, 3.337, 16.639], [0.678, 0.674, 18.423], [9.21, 6.566, 15.992], [8.666, 8.314, 11.681], [3.661, 7.329, 17.784]]}, "structure_after_r2SCAN": {"cell_angstrom": [10.5, 10.5, 29.0], "elements": "Si O O O O O O O O O Si O Si O O Si Si Si O O O O Si O O O O O Si O O Si O O O Si Si O O O O O O O O Si O Si O O Si Si Si O Si Si Si Si O O Si O O Si O O O Si O O Si O O O Hf Hf Hf O O Hf Hf O O O O Hf O O O Hf O O Hf O O O Hf O O Hf Hf Hf O Hf O O O O Hf O Hf O O O Hf Hf O O O O Hf O Hf O Hf O O O O Hf O O O O O O O Hf O O O O Hf Hf O O Ge O O O O O O O Ge O Pm O Ge Ge Ge Pm Ge O O O O", "tags": "10111111100010110000100100100100111111000100100010111111100011001100011121121111111122221112121212122121122122222111212221212212122211211121122211111111111111111111111", "positions_angstrom": [[6.337, 3.682, 11.343], [1.604, 3.578, 8.501], [8.903, 1.46, 9.803], [2.12, 3.008, 10.884], [5.785, 4.253, 12.702], [8.232, 9.537, 9.459], [7.402, 0.779, 11.922], [6.122, 4.724, 10.082], [5.297, 10.12, 10.655], [5.848, 6.997, 8.864], [1.526, 3.075, 6.968], [8.261, 9.441, 5.237], [8.581, 1.829, 11.382], [1.726, 1.472, 6.903], [1.581, 7.122, 12.48], [2.82, 7.546, 13.484], [8.939, 3.014, 5.883], [4.393, 4.19, 6.91], [9.164, 0.213, 7.36], [5.529, 4.785, 5.851], [3.453, 1.176, 9.715], [5.599, 0.946, 6.065], [9.341, 0.075, 5.742], [9.942, 8.079, 13.921], [7.541, 5.536, 7.421], [2.897, 3.779, 6.304], [5.768, -0.121, 18.214], [0.413, 10.182, 5.48], [8.28, 0.438, 8.68], [1.33, 4.53, 12.939], [4.138, 5.215, 8.143], [7.196, 8.347, 5.869], [1.043, 5.385, 10.433], [9.729, 5.805, 12.277], [0.17, 8.505, 9.869], [3.37, 0.024, 13.203], [1.342, 9.498, 9.353], [5.504, 2.287, 11.037], [1.435, 9.415, 7.72], [3.192, 10.084, 5.832], [8.231, 4.339, 5.18], [9.792, 1.93, 12.442], [5.116, 2.912, 7.606], [6.744, 0.899, 8.395], [8.543, 6.919, 9.481], [7.1, 5.345, 5.861], [7.702, 2.66, 6.907], [7.386, 6.855, 8.365], [1.016, 0.508, 9.931], [7.171, 6.848, 5.181], [2.134, 4.317, 9.901], [4.953, 5.622, 9.459], [2.172, 1.4, 10.667], [7.912, 3.319, 11.338], [4.085, 10.19, 9.59], [9.062, 8.337, 10.097], [5.802, 0.812, 11.665], [1.708, 10.411, 6.464], [7.702, 8.119, 7.398], [9.097, 1.572, 5.091], [5.343, 8.997, 18.954], [8.94, 9.044, 19.954], [4.488, 10.1, 8.061], [6.295, 1.896, 7.204], [2.856, 9.131, 9.883], [2.424, 0.826, 12.15], [5.653, 8.899, 5.887], [4.717, 10.113, 6.452], [10.487, 3.394, 6.394], [3.575, 5.143, 10.377], [0.836, 5.753, 12.02], [6.106, 5.9, 16.2], [4.777, 5.559, 23.65], [3.755, 5.606, 19.631], [7.717, 3.7, 19.415], [6.216, 9.062, 22.123], [1.368, 0.197, 16.114], [6.566, 2.073, 20.01], [2.651, 0.344, 14.616], [7.648, 0.376, 19.525], [2.515, 7.258, 19.45], [1.288, 9.059, 19.958], [9.147, 3.943, 17.878], [6.445, 5.468, 19.705], [2.336, 5.561, 23.598], [0.966, 2.061, 22.118], [10.028, 9.061, 23.649], [5.101, 0.312, 21.832], [0.05, 1.788, 16.019], [6.746, 10.035, 16.398], [4.889, 0.632, 13.028], [10.35, 7.311, 21.835], [7.782, 7.282, 19.572], [5.102, 7.31, 21.836], [8.956, 1.92, 19.324], [10.352, 3.812, 21.834], [10.276, 8.979, 18.481], [2.336, 2.062, 23.591], [8.31, 10.151, 17.749], [8.882, 3.81, 23.227], [6.219, 2.061, 22.128], [10.488, 2.349, 18.049], [10.028, 5.56, 23.649], [10.31, 5.588, 18.453], [0.995, 7.264, 18.13], [5.102, 3.81, 21.835], [2.377, 0.309, 21.636], [7.414, 6.522, 13.605], [0.967, 5.562, 22.123], [2.336, 9.065, 23.596], [3.63, 3.809, 23.224], [7.587, 2.064, 23.605], [7.63, 3.806, 21.642], [4.803, 3.094, 15.403], [2.67, 3.775, 19.516], [5.175, 5.603, 18.02], [7.629, 0.316, 21.643], [1.169, 2.127, 19.883], [7.628, 7.311, 21.642], [4.777, 9.06, 23.647], [3.63, 0.309, 23.221], [1.171, 3.999, 18.049], [6.216, 5.56, 22.125], [1.199, 5.587, 20.013], [3.631, 7.309, 23.225], [7.586, 9.064, 23.596], [6.47, 9.084, 20.123], [2.38, 3.812, 21.637], [2.595, 9.55, 17.304], [8.881, 7.31, 23.226], [10.03, 2.06, 23.647], [10.35, 0.31, 21.831], [3.745, 4.104, 17.653], [3.645, 2.014, 19.635], [4.777, 2.058, 23.65], [8.929, 5.54, 19.879], [9.021, 7.302, 18.011], [2.48, 0.471, 19.369], [7.587, 5.562, 23.598], [6.95, 1.418, 15.871], [6.435, 3.718, 17.708], [2.379, 7.31, 21.641], [0.966, 9.061, 22.122], [8.882, 0.31, 23.226], [3.818, 6.319, 13.571], [2.202, 3.453, 15.074], [3.503, 8.348, 16.352], [2.387, 7.939, 15.043], [3.408, 8.947, 12.891], [7.776, 8.614, 15.519], [2.549, 1.629, 17.2], [7.709, 3.962, 15.084], [5.0, 9.095, 15.915], [6.012, 7.626, 18.34], [8.856, 7.195, 12.874], [3.856, 9.006, 19.541], [10.38, 3.218, 14.145], [-0.011, 9.105, 16.331], [7.484, 5.75, 15.181], [6.482, 3.068, 16.046], [9.381, 7.99, 15.566], [3.67, 4.187, 13.315], [3.253, 3.016, 16.367], [0.631, 0.345, 18.183], [9.173, 6.182, 15.718], [8.586, 8.346, 11.633], [3.637, 7.023, 17.523]]}, "notes_on_the_results": {"known_limit": "Where our DFT code holds a lanthanide's 4f shell in the core, it uses pslibrary's PAW files with an added f projector. That projector was set by agreement with VASP, so a repeat in VASP isn't wholly independent. "}, "run_times": ["melt and quench of 2 cells with the learned potential PET-MAD, 64 runs (167 atoms): 2,065 to 4,726 s each on 4 vCPUs (AMD EPYC, Intel Xeon).", "r²SCAN relaxation in our DFT code, 127 runs (167 atoms): 105 to 1,175 s each on 16 vCPUs (AMD EPYC, Intel Xeon).", "HSE06 single point in our DFT code, 4 runs (167 atoms): 451 to 855 s each on 16 vCPUs (AMD EPYC)."]}